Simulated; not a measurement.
{"formula": "Zr4Pd2O", "space_group": "Fd-3m", "property": "plasma frequency and Fermi velocity", "method": {"name": "r²SCAN", "program": "The DFT code and BoltzTraP2 26.3.1", "known_error": "In our tests on 28 metals, its plasma frequencies missed the measured ones by 13% in the median and were mostly too high, most of all in the magnets Fe and FeSn, at 1.7 and 2.6 times the measured."}, "notes": ["BoltzTraP2 interpolated the bands from 120 irreducible k-points. The sums over the Fermi surface are at 300 K, without spin–orbit coupling. The plasma frequency is Drude's, unscreened. All electrons are taken to have one mean free path λ, which isn't calculated. Correlations that make electrons heavier are left out.", "These are the figures of the magnetic order that is given, and can change much with that order."], "values": {"plasma_frequency_eV": 1.49, "rms_fermi_velocity_1e5_m_per_s": 1.61, "resistivity_times_mean_free_path_1e-16_ohm_m2": 38.5}, "structure": {"origin_choice": 2, "cell": {"a": 12.502}, "sites": [["Zr", "16c", 0, 0, 0], ["Zr", "48f", 0.4435, 0.125, 0.125], ["Pd", "32e", 0.2156, 0.2156, 0.2156], ["O", "16d", 0.5, 0.5, 0.5]], "relaxed_in": "r²SCAN", "starting_structure": "a measured one from the Crystallography Open Database"}, "ground_state": {"method": "r²SCAN", "program": "dft", "energy_above_hull_meV_per_atom": 2, "magnetic_order": "antiferromagnetic", "kind_of_order_is_decided_in_this_method": false}, "notes_on_the_results": {"notes": ["On their own k-mesh, these sums have 0.58 states per eV and atom at the Fermi level.", "The remaining notes are on the crystal's structure and ground state.", "Each spin is spread over several atoms or lies between them. The spin density's absolute value adds up to 0.93 μB per formula unit, and the moments within atomic spheres, without their signs, to 0.40. The state that counts as parallel spins has a net moment of 0.86 μB per formula unit. DFT often gives a metal weak moments that the real one lacks, so this one's may not be real.", "In a separate calculation of a defect, with parallel spins, a supercell with the crystal's own composition relaxed to 0.3 meV per atom below this state, so the crystal has a lower form."]}, "run_times": {"this_property": ["r²SCAN single point with band energies, 3 runs (28 atoms, 6×6×6 k-mesh, spin-polarised): from 4.5 min (bands at 22 k-points) to 6.7 min (bands at 56 k-points) on 4 vCPUs (Intel Xeon), summing to 16 min.", "r²SCAN single point with band energies, 7 runs (28 atoms, 6×6×6 k-mesh, spin-polarised): from 3.1 min to 6.7 min (both of those: bands at 160 k-points) on 16 vCPUs (Intel Xeon), summing to 33 min.", "BoltzTraP2, band interpolation and Boltzmann transport, 4 runs (28 atoms, 30 bands): from 7 s (16 irreducible k-points) to 8 s (56 irreducible k-points) on 4 vCPUs (AMD EPYC), summing to 29 s.", "Together these used 9.8 vCPU-hours."]}}